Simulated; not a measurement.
{"formula": "PdS2O7", "space_group": "P2_1/c", "property": "elastic stiffness", "method": {"name": "r²SCAN, from the stresses under small strains with the atoms relaxed, at 0 K", "program": "dft", "known_error": "In our tests of r²SCAN on semiconductors and insulators without moments, the bulk modulus was typically 6% from the measured one (167 crystals), and the shear modulus 4%, mostly too high (57)."}, "notes": ["The remaining notes are on the crystal's structure and ground state.", "A crystal with this formula and space group has been made, but this one began from another, predicted structure, and needn't have the same arrangement of atoms.", "In our tests on compounds of Rh, Ir, Pd, Pt or Au with oxygen or a halogen, the gap in r²SCAN was typically 30 to 50% narrower than HSE06's, which may itself be too wide."], "caution": "Some of these results are doubtful; see the notes after them.", "values": {"bulk_modulus_GPa": null, "shear_modulus_GPa": null, "young_modulus_GPa": null, "poisson_ratio": null, "elastically_stable": null, "elastic_constants_GPa": null, "density_g_per_cm3": 3.53}, "structure": {"cell": {"a": 5.38, "b": 13.211, "c": 8.925, "beta": 123.01}, "sites": [["Pd", "4e", 0.1739, 0.1425, 0.327], ["S", "4e", 0.1755, 0.6906, 0.5845], ["S", "4e", 0.4262, 0.0311, 0.7017], ["O", "4e", 0.1124, 0.1753, 0.0845], ["O", "4e", 0.1422, 0.7448, 0.2058], ["O", "4e", 0.235, 0.1072, 0.5645], ["O", "4e", 0.2401, 0.5788, 0.6826], ["O", "4e", 0.3242, 0.0096, 0.8149], ["O", "4e", 0.4212, 0.7119, 0.5709], ["O", "4e", 0.4748, 0.5564, 0.1195]], "relaxed_in": "r²SCAN", "starting_structure": "a calculated one from the Open Quantum Materials Database"}, "ground_state": {"method": "r²SCAN", "program": "dft", "energy_above_hull_meV_per_atom": 39, "magnetic_order": "none"}, "notes_on_the_results": {"notes": ["A strain of about 1% moves atoms by up to 0.16 Å, too far for the stresses to be taken as linear in it, so there are no reliable elastic constants. The crystal is very soft along that motion, or unstable. Atoms of the site O2, counting that element's sites in the structure's order, move furthest, one of them roughly along [2−10], under the strain ε₂ = +1%, ε₄ = −1.5% (x along a and y in the plane of a and b).", "A linear fit to the stresses all the same gives, in GPa, C₁₁ = 22.8, C₁₂ = 17.4, C₁₃ = 13.8, C₂₂ = 33.3, C₂₃ = 15.9, C₃₃ = 84.0, C₄₄ = 18.3, C₅₅ = 14.8, C₆₆ = 20.4, C₁₅ = 4.4, C₂₅ = 5.3, C₃₅ = −20.1, C₄₆ = 11.2 (atoms relaxed under strains of about 1%, x along a and y in the plane of a and b). Hill's mean of those gives a bulk modulus of 23.0 GPa and a shear modulus of 12.5 GPa. These numbers may be far off, and don't count as results.", "The remaining notes are on the crystal's structure and ground state.", "The crystal lies 39 meV per atom above another structure of this formula, one from the Materials Project in space group P2_1/c too but with its atoms arranged differently."]}, "run_times": {"this_property": ["r²SCAN relaxation in a fixed cell for the elastic constants, 8 runs (40 atoms, 40 k-points): from 36 s to 1.9 min (both of those: 8 steps) on 16 vCPUs, summing to 11 min."]}}